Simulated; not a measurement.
{"formula": "MnPO4·H2O", "space_group": "C2/c", "property": "infrared spectrum", "method": {"name": "r²SCAN+U (U = 1.7 eV on Mn), from the harmonic vibrations at Γ and the Born charges, with those charges from Berry phases, and with the electronic permittivity in HSE06", "program": "dft", "known_error": "In our tests of r²SCAN on 200 measured infrared and Raman lines of 41 crystals, half of the frequencies were within 1.6% and nine in ten within 7%, soft ones worst, but no intensity was compared with a measurement; none of those tests was on a magnet."}, "notes": ["In our tests HSE06's electronic permittivity was 5% below the measured one in MnO, and 7 to 25% below PBEsol+U's in four oxides.", "By symmetry, the optical modes are 11Ag + 13Bg, seen in Raman spectra alone; and 13Au + 14Bu, seen in infrared spectra alone.", "Only a few kinds of bond are examined in naming a mode's motion, so it may also stretch others.", "The lines are at their harmonic, transverse frequencies. Stability away from Γ wasn't calculated. Intensities are areas, averaged over directions and for a mole of the formula as it's written. A relative one has the largest as 100, and is null where symmetry forbids the line. Brackets give the direction of the field that is absorbed. Only the main shares of the kinetic energy are given.", "Harmonic stretches of bonds to H lie several per cent above the real ones.", "The remaining notes are on the crystal's structure and ground state.", "In our tests on oxides, the gap in r²SCAN with a U missed measured ones by 0.5 eV on average, and was about as often too wide as too narrow.", "r²SCAN+U can choose the wrong magnetic order, or give one to a crystal that really has none."], "structure": {"cell": {"a": 6.864, "b": 7.574, "c": 7.396, "beta": 112.02}, "sites": [["Mn", "4c", 0.25, 0.25, 0], ["H", "8f", 0.088, 0.0238, 0.7033], ["P", "4e", 0, 0.4226, 0.25], ["O", "4e", 0, 0.8999, 0.25], ["O", "8f", 0.0368, 0.306, 0.0969], ["O", "8f", 0.1971, 0.461, 0.8452]], "relaxed_in": "r²SCAN+U (U = 1.7 eV on Mn)", "starting_structure": "a measured one from the Crystallography Open Database"}, "values": {"infrared_active_lines": 27, "strongest_line_cm-1": 3314, "its_intensity_km_per_mol": 2600, "total_intensity_km_per_mol": 10501, "highest_polar_longitudinal_frequency_cm-1": 3382, "lines": [{"frequency_cm-1": 90, "symmetry": "Bg", "relative_intensity": null, "raman_active": true, "kinetic_energy": "O 87%", "motion": "turns PO₄ groups"}, {"frequency_cm-1": 127, "symmetry": "Bg", "relative_intensity": null, "raman_active": true, "kinetic_energy": "O 85%"}, {"frequency_cm-1": 129, "symmetry": "Bu (⊥ b)", "relative_intensity": 0, "raman_active": false, "kinetic_energy": "O 69%, Mn 29%", "motion": "turns PO₄ groups"}, {"frequency_cm-1": 129, "symmetry": "Au (∥ b)", "relative_intensity": 0, "raman_active": false, "kinetic_energy": "O 61%, Mn 36%"}, {"frequency_cm-1": 158, "symmetry": "Ag", "relative_intensity": null, "raman_active": true, "kinetic_energy": "O 83%, P 17%", "motion": "shifts PO₄ groups"}, {"frequency_cm-1": 201, "symmetry": "Bu (⊥ b)", "relative_intensity": 5, "raman_active": false, "kinetic_energy": "Mn 61%, O 33%"}, {"frequency_cm-1": 213, "symmetry": "Au (∥ b)", "relative_intensity": 0, "raman_active": false, "kinetic_energy": "Mn 58%, O 37%"}, {"frequency_cm-1": 232, "symmetry": "Bu (⊥ b)", "relative_intensity": 2, "raman_active": false, "kinetic_energy": "O 70%, H 16%", "motion": "shifts H₂O groups"}, {"frequency_cm-1": 234, "symmetry": "Bg", "relative_intensity": null, "raman_active": true, "kinetic_energy": "O 74%, H 21%", "motion": "shifts H₂O groups"}, {"frequency_cm-1": 255, "symmetry": "Ag", "relative_intensity": null, "raman_active": true, "kinetic_energy": "O 91%", "motion": "shifts H₂O groups"}, {"frequency_cm-1": 257, "symmetry": "Bg", "relative_intensity": null, "raman_active": true, "kinetic_energy": "O 89%", "motion": "turns PO₄ groups"}, {"frequency_cm-1": 268, "symmetry": "Bu (⊥ b)", "relative_intensity": 3, "raman_active": false, "kinetic_energy": "O 78%, Mn 16%"}, {"frequency_cm-1": 276, "symmetry": "Bg", "relative_intensity": null, "raman_active": true, "kinetic_energy": "O 92%"}, {"frequency_cm-1": 289, "symmetry": "Bu (⊥ b)", "relative_intensity": 0, "raman_active": false, "kinetic_energy": "O 81%", "motion": "shifts H₂O groups"}, {"frequency_cm-1": 297, "symmetry": "Ag", "relative_intensity": null, "raman_active": true, "kinetic_energy": "O 85%"}, {"frequency_cm-1": 301, "symmetry": "Au (∥ b)", "relative_intensity": 0, "raman_active": false, "kinetic_energy": "O 64%, Mn 30%"}, {"frequency_cm-1": 322, "symmetry": "Au (∥ b)", "relative_intensity": 11, "raman_active": false, "kinetic_energy": "O 49%, Mn 48%"}, {"frequency_cm-1": 344, "symmetry": "Bu (⊥ b)", "relative_intensity": 5, "raman_active": false, "kinetic_energy": "O 52%, Mn 39%"}, {"frequency_cm-1": 355, "symmetry": "Bg", "relative_intensity": null, "raman_active": true, "kinetic_energy": "O 73%, P 24%", "motion": "shifts PO₄ groups"}, {"frequency_cm-1": 375, "symmetry": "Ag", "relative_intensity": null, "raman_active": true, "kinetic_energy": "O 100%", "motion": "bends PO₄ groups"}, {"frequency_cm-1": 383, "symmetry": "Au (∥ b)", "relative_intensity": 0, "raman_active": false, "kinetic_energy": "O 93%", "motion": "bends PO₄ groups"}, {"frequency_cm-1": 396, "symmetry": "Au (∥ b)", "relative_intensity": 3, "raman_active": false, "kinetic_energy": "Mn 59%, O 33%"}, {"frequency_cm-1": 404, "symmetry": "Bu (⊥ b)", "relative_intensity": 17, "raman_active": false, "kinetic_energy": "O 48%, Mn 40%"}, {"frequency_cm-1": 499, "symmetry": "Ag", "relative_intensity": null, "raman_active": true, "kinetic_energy": "O 96%", "motion": "bends PO₄ groups"}, {"frequency_cm-1": 545, "symmetry": "Au (∥ b)", "relative_intensity": 7, "raman_active": false, "kinetic_energy": "O 89%", "motion": "bends PO₄ groups"}, {"frequency_cm-1": 550, "symmetry": "Bg", "relative_intensity": null, "raman_active": true, "kinetic_energy": "O 49%, H 34%, P 17%"}, {"frequency_cm-1": 556, "symmetry": "Bu (⊥ b)", "relative_intensity": 8, "raman_active": false, "kinetic_energy": "O 48%, P 27%, H 18%", "motion": "bends PO₄ groups"}, {"frequency_cm-1": 569, "symmetry": "Ag", "relative_intensity": null, "raman_active": true, "kinetic_energy": "O 73%, P 27%", "motion": "bends PO₄ groups"}, {"frequency_cm-1": 578, "symmetry": "Bg", "relative_intensity": null, "raman_active": true, "kinetic_energy": "O 71%, P 28%", "motion": "bends PO₄ groups"}, {"frequency_cm-1": 601, "symmetry": "Bu (⊥ b)", "relative_intensity": 20, "raman_active": false, "kinetic_energy": "O 44%, H 20%, Mn 19%", "motion": "stretches Mn–O"}, {"frequency_cm-1": 607, "symmetry": "Au (∥ b)", "relative_intensity": 0, "raman_active": false, "kinetic_energy": "O 56%, P 26%, Mn 19%", "motion": "bends PO₄ groups"}, {"frequency_cm-1": 679, "symmetry": "Bg", "relative_intensity": null, "raman_active": true, "kinetic_energy": "H 50%, O 41%"}, {"frequency_cm-1": 683, "symmetry": "Bu (⊥ b)", "relative_intensity": 3, "raman_active": false, "kinetic_energy": "H 49%, O 36%"}, {"frequency_cm-1": 879, "symmetry": "Bu (⊥ b)", "relative_intensity": 29, "raman_active": false, "kinetic_energy": "H 77%, O 21%", "motion": "turns H₂O groups"}, {"frequency_cm-1": 901, "symmetry": "Au (∥ b)", "relative_intensity": 1, "raman_active": false, "kinetic_energy": "H 95%", "motion": "turns H₂O groups"}, {"frequency_cm-1": 924, "symmetry": "Bg", "relative_intensity": null, "raman_active": true, "kinetic_energy": "H 89%", "motion": "turns H₂O groups"}, {"frequency_cm-1": 948, "symmetry": "Ag", "relative_intensity": null, "raman_active": true, "kinetic_energy": "H 92%", "motion": "turns H₂O groups"}, {"frequency_cm-1": 966, "symmetry": "Ag", "relative_intensity": null, "raman_active": true, "kinetic_energy": "O 65%, P 32%", "motion": "stretches P–O antisymmetrically"}, {"frequency_cm-1": 975, "symmetry": "Au (∥ b)", "relative_intensity": 47, "raman_active": false, "kinetic_energy": "O 67%, P 30%", "motion": "stretches P–O antisymmetrically"}, {"frequency_cm-1": 987, "symmetry": "Bu (⊥ b)", "relative_intensity": 27, "raman_active": false, "kinetic_energy": "O 57%, P 36%", "motion": "stretches P–O antisymmetrically"}, {"frequency_cm-1": 991, "symmetry": "Bg", "relative_intensity": null, "raman_active": true, "kinetic_energy": "O 58%, P 41%", "motion": "stretches P–O antisymmetrically"}, {"frequency_cm-1": 1027, "symmetry": "Bu (⊥ b)", "relative_intensity": 66, "raman_active": false, "kinetic_energy": "O 59%, P 38%", "motion": "stretches P–O antisymmetrically"}, {"frequency_cm-1": 1031, "symmetry": "Ag", "relative_intensity": null, "raman_active": true, "kinetic_energy": "O 89%", "motion": "stretches P–O"}, {"frequency_cm-1": 1034, "symmetry": "Au (∥ b)", "relative_intensity": 13, "raman_active": false, "kinetic_energy": "O 88%", "motion": "stretches P–O"}, {"frequency_cm-1": 1118, "symmetry": "Bg", "relative_intensity": null, "raman_active": true, "kinetic_energy": "O 62%, P 36%", "motion": "stretches P–O antisymmetrically"}, {"frequency_cm-1": 1563, "symmetry": "Ag", "relative_intensity": null, "raman_active": true, "kinetic_energy": "H 94%", "motion": "bends H₂O groups"}, {"frequency_cm-1": 1576, "symmetry": "Au (∥ b)", "relative_intensity": 1, "raman_active": false, "kinetic_energy": "H 94%", "motion": "bends H₂O groups"}, {"frequency_cm-1": 3299, "symmetry": "Ag", "relative_intensity": null, "raman_active": true, "kinetic_energy": "H 96%", "motion": "stretches O–H symmetrically"}, {"frequency_cm-1": 3309, "symmetry": "Au (∥ b)", "relative_intensity": 33, "raman_active": false, "kinetic_energy": "H 96%", "motion": "stretches O–H symmetrically"}, {"frequency_cm-1": 3314, "symmetry": "Bu (⊥ b)", "relative_intensity": 100, "raman_active": false, "kinetic_energy": "H 92%", "motion": "stretches O–H antisymmetrically"}, {"frequency_cm-1": 3319, "symmetry": "Bg", "relative_intensity": null, "raman_active": true, "kinetic_energy": "H 92%", "motion": "stretches O–H antisymmetrically"}]}, "ground_state": {"method": "r²SCAN+U", "program": "dft", "energy_above_hull_meV_per_atom": 0, "magnetic_order": "antiferromagnetic"}, "notes_on_the_results": {"notes": ["The Born charges, as means over directions and each element's atoms, are 3.41 for Mn, 0.67 for H, 4.32 for P and −1.81 for O. A line's dipole needn't follow from the mean Born charges, since their principal values run from 2.42 to 4.38 for Mn, from 0.30 to 1.37 for H and from −3.77 to −0.98 for O."]}, "run_times": {"this_property": ["r²SCAN+U finite-difference Γ-point phonons with their ground state (36 atoms, 48 k-points, spin-polarised): 7.1 min on 16 vCPUs (AMD EPYC).", "r²SCAN+U single point with Berry-phase polarisation, 28 runs (36 atoms, 80 k-points, spin-polarised): 16 to 54 s each on 16 vCPUs (AMD EPYC), summing to 18 min.", "HSE06 single point (36 atoms, 16 k-points, spin-polarised): 3.9 min on 16 vCPUs (AMD EPYC).", "HSE06 DFPT permittivity and Born charges with their ground state (36 atoms, 16 k-points, further k-points of its own for the field's response, spin-polarised): 4.7 min on 32 vCPUs (AMD EPYC).", "Together these used 10 vCPU-hours."]}}